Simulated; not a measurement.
{"formula": "Y2Sc2Sn2N", "space_group": "I4/mmm", "property": "magnetic ground state among collinear orders", "method": {"name": "r²SCAN", "program": "dft", "known_error": "On metals with no moment on V to Ni or in an f shell in our tests, it told rightly whether a magnet has a net moment or is an antiferromagnet in 4 of 7, gave moments to 7 of 18 that have no magnetic order, and made weak magnets' moments several times too large. Its competing phases and elements may have used any of our builds. Put on one zero, their energies agreed within 0.13 meV per atom in nine of ten, but about one magnetic run in fifty ended in another state."}, "notes": ["The moments are spins alone, and a site's is that within a sphere whose radius is about 0.4 of its atom's shortest bond.", "The values with spin–orbit coupling rest on a further run, with no atom moved and the spins started along c. All the others leave it out.", "The polarisation is averaged over about 0.1 eV."], "caution": "Some of these results are doubtful; see the notes after them.", "values": {"magnetic_order": "ferromagnetic", "kind_of_order_is_decided_in_this_method": true, "net_moment_μB_per_formula_unit": 0.97, "magnetisation_T": 0.072, "site_moments_μB": {"Y": 0.08, "Sc": 0.12, "Sn": -0.04}, "spin_polarisation_at_fermi_level_percent": 81, "with_spin_orbit": {"net_spin_moment_μB_per_formula_unit": 0.93}, "without_it_on_the_same_k_points": {"net_spin_moment_μB_per_formula_unit": 0.95}, "list_of_orders": [{"order": "parallel spins", "energy_meV_per_magnetic_atom": 0}, {"order": "no moments", "energy_meV_per_magnetic_atom": 9.4}]}, "structure": {"cell": {"a": 4.433, "c": 15.873}, "sites": [["Y", "4e", 0, 0, 0.1608], ["Sc", "4c", 0, 0.5, 0], ["Sn", "4e", 0, 0, 0.3635], ["N", "2a", 0, 0, 0]], "relaxed_in": "r²SCAN", "starting_structure": "a calculated one from the Alexandria database"}, "ground_state": {"method": "r²SCAN", "program": "dft", "energy_above_hull_meV_per_atom": 0}, "notes_on_the_results": {"notes": ["By their coarse meshes of k-points, the list's energies can be several meV off.", "The pairs that N bridges at over 140° are Sc–N–Sc at 4.43 Å (180°); and Y–N–Y at 5.11 Å (180°). DFT often gives a metal weak moments that the real one lacks, so this one's may not be real.", "This is the lowest state found from seven collinear starts. The list's distances and energies, per Y or Sc atom, are from rougher runs with fewer k-points, on the structure relaxed from parallel spins. With the two compared states relaxed and with the full k-points, the best other state lies 8.3 meV per Y or Sc atom higher."]}}